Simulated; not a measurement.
{"formula": "NiGaCm3S7", "space_group": "P6_3", "property": "electric field gradients and quadrupole couplings", "method": {"name": "r²SCAN", "program": "our DFT code", "known_error": "In our tests on 74 crystals, none a known magnet or with a U, 83 quadrupole couplings lay typically 10% from the measured ones, but small ones can be far off, and in four salts with nearly degenerate d orbitals Fe's Mössbauer splittings were mostly 1.6 to 3 times too large."}, "notes": ["The gradients are for atoms at rest. Vzz is the tensor's principal value of largest size. A coupling is the size of eQVzz/h, for the isotope's tabulated quadrupole moment Q (Stone, IAEA, INDC(NDS)-0833, 2021). A site's number counts its element's sites in the structure's order.", "Spin–orbit coupling is left out, which can move the gradients at and beside Cm. In our tests it moved some heavy elements' by next to nothing, and Bi's in Bi₂Se₃ by over half.", "The gradient at Ni is less sure than the known error says. In our repeats of gradients over 0.3 × 10²¹ V/m² that passed our other checks, our DFT code's and VASP's sizes differed by over a quarter at 17 of 48 sites of Ni and 12 of 44 of Ir, against 4% of all others.", "The gradients are those of the magnetic state, whose order, uneven filling of the orbitals or slight distortion can give a site a gradient or an asymmetry that the structure's symmetry forbids. Where it makes a site's atoms differ, the largest is given. An NQR line leaves out the hyperfine field of that order, which would split it.", "The remaining notes are on the crystal's structure and ground state.", "Nearly all the compounds of Cm from which the hull is built are copies of like elements' compounds, so a missing competing phase is likelier than usual.", "r²SCAN can choose the wrong magnetic order, or give one to a crystal that really has none."], "caution": "The crystal's structure or ground state is in some doubt; see the notes after the results.", "structure": {"cell": {"a": 9.745, "c": 6.186}, "sites": [["Ni", "2a", 0, 0, 0], ["Ga", "2b", "1/3", "2/3", 0.0949], ["Cm", "6c", 0.1576, 0.7814, 0.6708], ["S", "2b", "1/3", "2/3", 0.4575], ["S", "6c", 0.0892, 0.5233, 0.9448], ["S", "6c", 0.099, 0.8706, 0.2601]], "relaxed_in": "r²SCAN", "starting_structure": "a guess, made by putting other elements into another crystal's structure, with its cell estimated from like compounds, by learned potentials and a fit to DFT's volumes"}, "values": {"sites": {"Ni": {"Vzz_1e21_V_per_m2": 1.4, "asymmetry": 0.01, "isotope": "61Ni", "quadrupole_coupling_size_MHz": 5.47, "highest_NQR_line_MHz": 2.74}, "Ga": {"Vzz_1e21_V_per_m2": -0.121, "asymmetry": 0.29, "Vzz_axis": "towards a neighbouring S", "isotope": "69Ga", "quadrupole_coupling_size_MHz": 0.501, "highest_NQR_line_MHz": 0.254}, "Cm": {"Vzz_1e21_V_per_m2": null}, "S1": {"Vzz_1e21_V_per_m2": 7.93, "asymmetry": 0.0, "isotope": "33S", "quadrupole_coupling_size_MHz": 13.3, "highest_NQR_line_MHz": 6.66}, "S2": {"Vzz_1e21_V_per_m2": 6.44, "asymmetry": 0.14, "isotope": "33S", "quadrupole_coupling_size_MHz": 10.8, "highest_NQR_line_MHz": 5.42}, "S3": {"Vzz_1e21_V_per_m2": -4.12, "asymmetry": 0.21, "isotope": "33S", "quadrupole_coupling_size_MHz": 6.91, "highest_NQR_line_MHz": 3.48}}}, "ground_state": {"method": "r²SCAN", "program": "our DFT code", "energy_above_hull_meV_per_atom": 0, "magnetic_order": "antiferromagnetic"}, "notes_on_the_results": {"notes": ["In 10²¹ V/m², Vzz comes out as −26.5 (asymmetry 0.40) at Cm. That isn't given as a value, since the f shell may be partly filled, and this calculation can't be relied on for which of its orbitals are filled.", "By Löwdin's projections, Ga's p orbital along the axis of Vzz holds 0.59 electrons, and the two across it 0.57 each on average. These counts move charge from anions to cations, so they compare only between sites with like neighbours, and to about 0.03 electron. In our tests an imbalance of under 0.2 electron followed the gradient poorly.", "The remaining notes are on the crystal's structure and ground state.", "Without a U, the gap in r²SCAN of a compound with moments on an open d shell can be several times too narrow."]}, "run_times": {"this_property": ["Our DFT code, r²SCAN single point with electric field gradients (48 atoms, 40 k-points, spin-polarised): 11 min on 16 vCPUs (Intel Xeon).", "Our DFT code, r²SCAN single point (48 atoms, 40 k-points, spin-polarised): 13 min on 16 vCPUs (Intel Xeon).", "Together these used 6.4 vCPU-hours."]}}